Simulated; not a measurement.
{"formula": "Tl4Cd3F10", "space_group": "I4/mmm", "property": "refractive index and optical absorption", "method": {"name": "r²SCAN by independent particles, moved to HSE06's gap, without excitons, local fields, phonons or spin–orbit coupling", "program": "dft", "known_error": "In our tests on 54 crystals with direct gaps over 1.2 eV, it missed the refractive index measured below the gap by 3% on average, while Abbe numbers were about a quarter too high, and absorption near the edge was often only half the measured."}, "notes": ["If p, d or f levels of Tl form a band edge, spin–orbit coupling mixes them, which can brighten a weak or forbidden transition, though not one that parity forbids.", "The onsets share the error of HSE06's gap. In our tests on ten halides of Tl or Pb, HSE06 without spin–orbit coupling missed the measured gap by 0.3 eV on average, either way.", "In our tests on five halides of Tl or Pb, HSE06's gap with the coupling was 0.4 to 1.0 eV narrower than the measured one.", "Coordinates of k are in the reciprocal axes of the conventional cell.", "The remaining notes are on the crystal's structure and ground state.", "Without spin–orbit coupling, the gap in r²SCAN of a halide of Tl or Pb is typically about 10% too narrow.", "With spin–orbit coupling a gap in r²SCAN is usually too narrow, so it needn't be nearer the real one than the gap without."], "caution": "Some of these results are doubtful; see the notes after them.", "structure": {"cell": {"a": 4.41, "c": 31.188}, "sites": [["Tl", "4e", 0, 0, 0.2957], ["Tl", "4e", 0, 0, 0.4304], ["Cd", "2a", 0, 0, 0], ["Cd", "4e", 0, 0, 0.1418], ["F", "4c", 0, 0.5, 0], ["F", "4e", 0, 0, 0.0707], ["F", "4e", 0, 0, 0.2126], ["F", "8g", 0, 0.5, 0.1395]], "relaxed_in": "r²SCAN", "starting_structure": "a calculated one from the Alexandria database"}, "values": {"refractive_index_at_long_wavelengths": 1.78, "electronic_permittivity": 3.16, "refractive_index_at_589_nm": 1.81, "refractive_index_at_589_nm_by_polarisation": {"across c": 1.81, "along c": 1.82}, "birefringence_at_long_wavelengths": 0.011, "birefringence_at_589_nm": 0.012, "abbe_number": 31, "onset_of_direct_absorption_at_1_per_μm_eV": 5.02, "onset_above_band_gap_eV": 0.01, "onset_of_direct_absorption_at_10_per_μm_eV": 5.49, "direct_absorption_at_589_nm_per_μm": 0, "efficiency_of_an_ideal_solar_cell_0.5_μm_thick_by_direct_absorption_percent": 0.0}, "ground_state": {"method": "r²SCAN", "program": "dft", "energy_above_hull_meV_per_atom": 15, "magnetic_order": "none"}, "notes_on_the_results": {"notes": ["Every transition is moved up by 0.84 eV, which makes the least direct gap 5.01 eV, as in HSE06. That is also its band gap.", "The transition across r²SCAN's least direct gap, at a point near k = (0.48, 0, 0.87), is weak: its Kane energy 2|p|²/m is 0.64 eV, as a mean over polarisations (0.95 across c and 0.00 along c). The first transition at that point whose mean Kane energy is 1 eV or more lies 0.26 eV higher.", "The polarisations' onsets lie close together: their spread, from where one reaches 1 per μm to where all do, is 0.06 eV.", "Up to 12 eV, the mean ε₂, smoothed by 0.1 eV, has peaks of 3.7 at 7.4 eV and 3.8 at 8.9 eV.", "Spin–orbit coupling, which is left out, narrows the least direct gap by 0.17 eV, and may move the onsets by as much."]}, "run_times": {"this_property": ["HSE06 single point with band energies (17 atoms, 25 k-points, bands at 5 k-points): 29 s on 16 vCPUs (Intel Xeon).", "r²SCAN single point with independent-particle optics (17 atoms, 81 k-points, 152 bands, k·p interpolation between the k-points): 2.1 min on 4 vCPUs (Intel Xeon).", "r²SCAN single point with independent-particle optics (17 atoms, 81 k-points, 1 k-point for the optics, 33 empty bands): 30 s on 4 vCPUs (Intel Xeon).", "Together these used 18 vCPU-minutes."]}}